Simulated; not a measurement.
{"property": "migration barrier of a dopant or an impurity", "host": "Al2O3", "host_structure": "θ-phase", "guest": "H", "defect": "interstitial H", "charge": 1, "unpaired_electrons": 0, "choice_of_charge": "A rough first look in r²SCAN tried the charges +1 and −1. This one was taken as the lowest of those over part of the gap. It needn't be the stable one at a given Fermi level.", "definition": "The highest point of the lowest path that was found on which the guest can travel without end in at least one direction, counted from the defect's lowest form (a form is a relaxed local minimum), at a fixed charge and spin. As for diffusion in equilibrium, the path needn't pass through that form, though a guest that starts there has to get out of it first. The guest may take a host atom's site while that atom stays beside it (within 3.3 Å for the lowest form, unless the path has a lower one, and about 4.7 Å on the way, or 0.3 Å more in the larger cell). It leaves out the energy to form the defect, and any trapping at others.", "method": "Plane-wave PAW DFT in our DFT code, on the host's r²SCAN lattice, with the supercell fixed and all atoms free. Forms were relaxed from many starts and joined by climbing-image elastic bands, in r²SCAN at 420 eV, in 100 sites with one mean-value k-point. The search then went on from its low forms and hops in 240 sites with the Γ point. In all it took 108 relaxations and 65 bands in r²SCAN. r²SCAN's barrier is from single points on the deciding structures, at 520 eV with one mean-value k-point. HSE06's adds to each of those the change from r²SCAN to HSE06 in the 100-site cell, where both relaxed the forms and the bands. HSE06 had no search of its own. The barrier has no spin polarisation. Single points at 420 eV, with the searches' k-points, then tested the lowest form and the highest saddle against r²SCAN's triplet and, if that lay under 2.5 eV above, against a start with opposite spins. Warnings about magnetism can come from those. A charged cell has a uniform background, and no correction, which would nearly cancel in a barrier. There is no zero-point, thermal, spin–orbit or added dispersion term.", "known_errors": "Against measured barriers of interstitials, r²SCAN missed 13 in covalent semiconductors, mostly silicon, by 0.11 eV on average (at worst 0.75 too low); 5 of H, Li and He in TiO₂, SnO₂ and In₂O₃ by 0.42 eV on average (at worst 1.15 too low); and 10 loosely measured ones, most in nitrides, by 0.43 eV on average (at worst 1.15 too low). HSE06 did about as well. None was of a halogen or in HfO₂, ZrO₂ or Al₂O₃, and a measured barrier can include trapping or be along a harder direction. The search can miss a lower form or path. A second one, with other random starts and twice the effort, moved 3 of 97 barriers by over 0.1 eV. VASP, on the same structures, came within 0.02 eV of 18 r²SCAN barriers of closed-shell defects in hosts with a gap, on average, and 0.11 at worst.", "migration_barrier_eV": {"r2SCAN": 0.32, "HSE06": 0.34}, "r2SCAN_barrier_is_for_travel": "along [0 1 0]", "directions": {"about": "These are r²SCAN's as relaxed, and those by extent count from form A. Directions and planes are in the conventional cell, and stand for their equivalents, which together may span more dimensions than one path does. All but the lowest had a lighter search, and so are upper bounds.", "r2SCAN_barriers_by_extent_of_travel_eV": {"along [0 1 0]": 0.32, "within the (2 0 -1) plane": 1.35, "in all three dimensions": 1.38}}, "path": {"about": "Structures and energies here are r²SCAN's as relaxed, before the final single points, and energies count from form A. A letter stands for all of a form's copies by symmetry, and a hop may be taken either way. Up to five of the lowest forms are listed, with those on the path. Other atoms than those named may lie well off their sites.", "forms": {"A": {"r2SCAN_energy_eV": 0.0, "is": "H between the sites. Nearest to the guest are 1 O at 0.97 Å."}, "B": {"r2SCAN_energy_eV": 0.01, "is": "H between the sites. Nearest to the guest are 1 O at 1.09 Å and 1 O at 1.33 Å."}, "C": {"r2SCAN_energy_eV": 0.2, "is": "H between the sites. Nearest to the guest are 1 O at 1.03 Å and 1 O at 1.55 Å."}, "D": {"r2SCAN_energy_eV": 0.7, "is": "H between the sites. Nearest to the guest are 1 O at 0.99 Å and 1 O at 1.76 Å."}, "E": {"r2SCAN_energy_eV": 0.89, "is": "H between the sites. Nearest to the guest are 1 O at 1.06 Å, 1 O at 1.44 Å and 1 Al at 1.92 Å."}}, "hops": [{"hop": 1, "between": ["A", "A"], "largest_moves": "H by 1.6 Å", "r2SCAN_energies_along_it_eV": [0.0, 0.05, 0.32, 0.05, 0.0], "is_the_highest": true}], "a_sequence_of_hops_that_repeats": [1], "at_the_highest_saddle": "Nearest to the guest are 2 O at 1.25 Å."}, "r2SCAN_as_relaxed_by_sites_in_the_supercell_eV": {"100": 0.32, "240": 0.32, "100, for the larger cell's form and saddle": 0.32}, "structures": {"about": "The cells are the host's r²SCAN ones. The atoms are those within 4.5 Å of the guest, in Å from it, as r²SCAN relaxed them. The saddle needn't lie beside the lowest form.", "space_group": "C2/m (12)", "conventional_cell_ang": [[11.807, 0.0, 0.0], [0.0, 2.909, 0.0], [-1.365, 0.0, 5.451]], "supercell_ang": [[2.729, 8.728, -10.903], [2.729, -8.728, -10.903], [-13.171, 0.0, 5.451]], "lowest_form": ["H 0.00 0.00 0.00", "O -0.96 0.00 0.15", "O 1.37 -1.42 -0.88", "O 1.37 1.43 -0.88", "Al -1.52 0.00 -1.61", "Al 1.86 -1.47 0.81", "Al 1.86 1.48 0.81", "O 0.50 -1.43 2.00", "O 0.50 1.44 2.00", "Al -1.35 -1.53 1.48", "Al -1.35 1.54 1.48", "Al 1.73 0.01 -2.07", "O -0.13 0.00 -2.70", "O 2.76 0.00 1.10", "O -1.02 -2.90 0.28", "O -1.49 0.00 2.71", "O -1.02 2.91 0.28", "O -2.38 -1.48 -1.73", "O -2.38 1.49 -1.73", "Al 0.37 0.00 3.39", "Al -1.42 -2.92 -1.43", "Al -1.42 2.92 -1.43", "O -3.14 -1.43 1.05", "O -3.14 1.44 1.05", "Al 1.70 -2.90 -2.04", "O -0.12 -2.89 -2.67", "Al 1.70 2.91 -2.04", "O -0.12 2.90 -2.67", "O 3.56 0.00 -1.71", "O 1.87 -1.44 -3.40", "O 1.87 1.45 -3.40", "O 2.76 -2.93 1.09", "O 2.76 2.94 1.09", "Al -4.12 0.00 0.78", "O -1.48 -2.91 2.78", "O -1.48 2.92 2.78", "Al 0.04 -1.45 -4.06", "Al 0.04 1.46 -4.06", "O 2.20 0.00 3.72"], "highest_saddle": ["H 0.00 0.00 0.00", "O 1.02 0.57 -0.44", "O -1.02 -0.57 0.44", "Al -1.68 -0.72 -1.23", "Al 1.68 0.72 1.23", "Al 1.53 -0.79 -1.76", "Al -1.53 0.79 1.76", "O 0.32 0.74 2.38", "O -0.32 -0.74 -2.38", "O 1.21 -2.21 -0.59", "O -1.21 2.21 0.59", "Al -1.64 2.20 -1.11", "Al 1.64 -2.20 1.11", "O -2.58 0.75 -1.42", "O 2.58 -0.75 1.42", "Al 1.49 2.21 -1.76", "Al -1.49 -2.21 1.76", "O 0.32 -2.16 2.34", "O -0.32 2.16 -2.34", "O 1.67 0.72 -3.02", "O -1.67 -0.72 3.02", "O -2.56 -2.19 -1.40", "O 2.56 2.19 1.40", "O -3.34 0.73 1.37", "O 3.34 -0.73 -1.37", "Al -0.17 0.72 -3.73", "Al 0.17 -0.72 3.73", "O -1.19 -3.62 0.59", "O 1.19 3.62 -0.59", "Al -1.60 -3.64 -1.12", "Al 1.60 3.64 1.12", "O 1.68 -2.19 -3.09", "O -1.68 2.19 3.09", "O -3.31 -2.14 1.36", "O 3.31 2.14 -1.36", "Al -1.52 3.66 1.73", "Al 1.52 -3.66 -1.73", "Al -0.16 -2.19 -3.74", "Al 0.16 2.19 3.74", "O -0.31 -3.63 -2.36", "O 0.31 3.63 2.36"]}, "warnings_in_any_run_including_those_set_aside": {"cutoff_below_recommended": "The cutoff of 420 eV is below the recommended 500 eV.", "neb_end_point": "The first end point is at least 0.057 eV higher than another geometry on the same side of the energy maximum, so the barrier from this end point is underestimated.", "lost_moment": "An atom or the cell lost its initial magnetic moment."}, "run_times": ["a first look at one charge, with several r²SCAN relaxations side by side, in our DFT code (101 atoms): 128 s on 16 vCPUs (AMD EPYC).", "a stretch of the search, which is many r²SCAN relaxations and elastic bands, in our DFT code, 3 runs (101 to 241 atoms): 776 to 2,547 s each on 16 vCPUs (AMD EPYC).", "r²SCAN single point, in our DFT code, 2 runs (101 atoms): 12 to 17 s each on 16 vCPUs (AMD EPYC).", "r²SCAN single point, at the higher cutoff and on the finer mesh, in our DFT code, 3 runs (241 atoms): 28 to 35 s each on 16 vCPUs (AMD EPYC).", "relaxations in r²SCAN and then in HSE06, in our DFT code, 2 runs (101 atoms): 54 to 62 s each on 16 vCPUs (AMD EPYC).", "elastic bands in r²SCAN and then in HSE06, with their ends' relaxations, in our DFT code (101 atoms): 178 s on 16 vCPUs (AMD EPYC).", "HSE06 single point, in our DFT code (101 atoms): 33 s on 16 vCPUs (AMD EPYC).", "r²SCAN single points that test a closed shell against spin-polarised states, in our DFT code, 3 runs (101 to 241 atoms): 44 to 75 s each on 16 vCPUs (AMD EPYC)."]}